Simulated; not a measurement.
{"material": "amorphous Ga₄₄In₂₈Zn₁₇Sn₁₁ oxide", "family": "amorphous oxide semiconductors", "design": {"base": "Ga", "second": "In", "second_percent": 28, "third": "Zn", "third_percent": 17, "fourth": "Sn", "fourth_percent": 11}, "nominal_atomic_percent": {"Ga": 17.81, "In": 11.34, "O": 59.51, "Sn": 4.45, "Zn": 6.88}, "method": "The learned potential PET-MAD-S 1.6 cooled 6 melts of about 100 atoms (starting temperature 3200 to 3700 K) at 71 to 81 K/ps, with its pressure corrected to DFT's, to 45% of their starting temperature, and then to 300 K in a few ps. r²SCAN+rVV10 then relaxed each glass's atoms and volume at 0 K. Springs kept the hot anions from pairing. So fast a quench leaves more disorder than a real glass has, and the composition may really crystallise or unmix. VASP then calculated the cells in r²SCAN+rVV10 at one k-point, without spin. A cell counts as relaxed if no force is over 0.15 eV/Å. A learned potential proposes how the ions follow a strain or a field, and directions in which it slides are pinned. That can leave one cell's modulus a fifth too high. The moduli are Voigt's averages, an upper bound. Neighbours are counted within 1.32 times the cation's usual distance to its three nearest anions, and their means are over the cations. The mean bond length averages each kind of bond's median. The formation energy is from the elements' crystals and molecules, whose runs had their own cutoff and k-meshes, with no correction. The electrons' responses are plain r²SCAN's. ε∞ is from our DFT code, by perturbation theory on a 3×3×3 mesh, with the cells as VASP had relaxed them. The ions' part of κ is VASP's, with Born charges from a finite field at one k-point. The spectrum is VASP's, of independent electrons on a 3×3×3 mesh, with the empty bands raised by HSE06's shift. Tauc's line is fitted where α is 30,000 to 200,000 per cm, and no gap is given where it ends well below the cells' lowest transitions. The index is at 633 nm, from our DFT code's ε∞, with that spectrum's dispersion.", "check_against_measurements": {"summary": "Against measurements on dense films and bulk glasses of oxides and oxynitrides, this method's mean error, and its root-mean-square error in a change, were: density 1% low and 5% (45 cases); Young's modulus 18% low and 21% (29 cases); index 1% high and 3% (34 cases); dielectric constant κ 3% low and 37% (76 cases); Tauc gap 13% low and 23% (31 cases, and 1 with no value). Over amorphous materials of all sorts, they were 1% high and 2% for 50 bond lengths, and 1% high and 13% for 53 coordination numbers. No formation energy or thermal conductivity was compared. Those cases had ε∞ from VASP's finite field at one k-point, so the index and κ with our DFT code's ε∞ haven't been compared with measurements.", "properties": {"density": {"bar": "met", "least_change_taken_as_resolved": "12%"}, "Young's modulus": {"bar": "missed, with an error in a change of 21% (23% among films), against a bar of 11% and 64% for predicting no change", "least_change_taken_as_resolved": "26%"}, "refractive index": {"bar": "missed, with an error in a change of 4.1% among films, against a bar of 3.5% and 19% for predicting no change", "least_change_taken_as_resolved": "7%"}, "dielectric constant κ": {"bar": "missed, with an error in a change of 37% (45% among films), against a bar of 15% and 90% for predicting no change", "least_change_taken_as_resolved": "57%"}, "mean bond length": {"bar": "missed, with an error in a change of 2.7% among films, against a bar of 2% and 22% for predicting no change", "least_change_taken_as_resolved": "4%"}, "mean coordination number": {"bar": "missed, with an error in a change of 13% (15% among films), against a bar of 10% and 69% for predicting no change", "least_change_taken_as_resolved": "17%"}}}, "density_g_per_cm3": {"mean": 6.038, "standard_error": 0.046, "cells": 6}, "youngs_modulus_gpa": {"mean": 114.736, "standard_error": 2.223, "cells": 6}, "refractive_index": {"mean": 2.059, "standard_error": 0.013, "cells": 4}, "static_dielectric_constant": {"mean": 13.843, "standard_error": 0.823, "cells": 4}, "mean_coordination": {"mean": 5.058, "standard_error": 0.021, "cells": 6}, "mean_bond_length_angstrom": {"mean": 2.023, "standard_error": 0.002, "cells": 6}, "formation_energy_ev_per_atom": {"mean": -1.845, "standard_error": 0.003, "cells": 6}, "reuss_lower_bound_on_youngs_modulus_gpa": 107.963, "neighbours": {"Ga": {"O": {"number": 4.566, "median_distance_angstrom": 1.895}}, "In": {"O": {"number": 5.912, "median_distance_angstrom": 2.172}}, "O": {"Ga": {"number": 1.36, "median_distance_angstrom": 1.895}, "In": {"number": 1.129, "median_distance_angstrom": 2.172}, "Sn": {"number": 0.433, "median_distance_angstrom": 2.058}, "Zn": {"number": 0.517, "median_distance_angstrom": 2.006}}, "Sn": {"O": {"number": 5.704, "median_distance_angstrom": 2.058}}, "Zn": {"O": {"number": 4.488, "median_distance_angstrom": 2.006}}}, "notes_on_the_results": {"remarks": ["HSE06's highest filled and lowest empty levels at Γ, which may be a defect's, lie 2.31, 2.74, 2.63, 2.60 eV apart in the cells. It puts the six levels on each side of the gap 1.18 eV further apart, on average, than r²SCAN does.", "No Tauc gap is given, since the fitted line ends below the cells' lowest transitions.", "The cells' own indices are 2.086, 2.074, 2.044, 2.032, and those cells' mean density is 6.027 g/cm³."]}, "run_times": ["r²SCAN response to a field in our DFT code, 4 runs (99 to 101 atoms): 26 to 33 s each on one H100."]}